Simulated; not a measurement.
{"formula": "NaBaFeAmO6", "space_group": "F-43m", "property": "band gap", "method": {"name": "HSE06, without phonons or spin–orbit coupling", "program": "our DFT code", "known_error": "We have no test on such magnets, and in our tests on four magnetic dioxides of actinides HSE06 missed the measured gap by 0.3 eV on average."}, "notes": ["The least direct gap is taken within one spin.", "With americium this gap may depend on the code: in our one test, of its diiodide, VASP's was 0.4 eV narrower than our DFT code's.", "HSE06 can hold up moments and open a false gap in a compound that is really a metal, as many with one d electron or a mixed valence are.", "Spin–orbit coupling, which is left out, splits a partly filled f shell, and may change this gap markedly.", "The remaining notes are on the crystal's structure and ground state.", "Nearly all the compounds of Am from which the hull is built are copies of like elements' compounds, so a missing competing phase is likelier than usual.", "A partly filled 5f shell has several states in r²SCAN, and a calculation can end in one that is up to 0.1 eV per atom above the lowest, with another gap and another ranking of the magnetic orders. In our tests against measurement, r²SCAN bound trivalent americium too weakly, by about 0.8 eV for each Am atom, and tetravalent by 0.4. So it can make americium divalent where it really isn't.", "The ground state's moments on americium are the spins alone, without the orbital moments that spin–orbit coupling brings. In trivalent americium, the usual kind, the orbital moment cancels the spin, so americium may really have no moment.", "r²SCAN puts the filled 5f levels of americium too high and the empty ones too low, so the real gap may be much wider than r²SCAN's, as it was by 1.5 to 2 eV in our tests of three dioxides.", "r²SCAN+U can choose the wrong magnetic order, or give one to a crystal that really has none."], "caution": "The crystal's structure or ground state is in some doubt; see the notes after the results.", "values": {"band_gap_eV": 1.61, "gap_type": "indirect", "valence_top_at": "X", "conduction_bottom_at": "L", "least_direct_gap_eV": 1.79, "least_direct_gap_at": "L", "band_gap_with_spin_orbit_eV": null, "sizes_of_the_largest_moments_within_atomic_spheres_μB": {"Fe": 3.85, "Am": 3.68, "O": 0.12}}, "structure": {"cell": {"a": 8.146}, "sites": [["Na", "4a", 0, 0, 0], ["Ba", "4b", 0.5, 0.5, 0.5], ["Fe", "4c", 0.25, 0.25, 0.25], ["Am", "4d", 0.75, 0.75, 0.75], ["O", "24g", 0.0049, 0.25, 0.25]], "relaxed_in": "r²SCAN+U (U = 2.5 eV on Fe)", "starting_structure": "a guess, made by putting other elements into another crystal's structure, with its cell estimated from like compounds, by learned potentials and a fit to DFT's volumes"}, "ground_state": {"method": "r²SCAN+U", "program": "our DFT code", "energy_above_hull_meV_per_atom": 64, "band_gap_eV": 0.42, "band_gap_with_spin_orbit_eV": 0.36, "magnetic_order": "ferromagnetic"}, "notes_on_the_results": {"notes": ["Both edges belong to the majority spin.", "HSE06 with spin–orbit coupling isn't set up here for magnets. The change that the coupling makes in r²SCAN+U would leave a gap of 1.55 eV, but what it does to this partly filled shell there needn't hold in HSE06.", "The remaining notes are on the crystal's structure and ground state.", "A distortion to a lower symmetry strains the crystal by up to 0.4% and shifts atoms by up to 0.07 Å, which is averaged out in the structure that is given."]}, "run_times": {"this_property": ["Our DFT code, HSE06 single point with band energies, 2 runs (10 atoms, 75 k-points, bands at 6 k-points, spin-polarised): 83 s to 2.9 min each on 16 vCPUs.", "Our DFT code, PBEsol+U single point, 2 runs (10 atoms, 16 k-points, spin-polarised): 9 to 15 s each on 4 vCPUs (Intel Xeon).", "Our DFT code, PBEsol+U search for the lowest filling of the orbitals (10 atoms, 16 k-points, spin-polarised, light settings): 2.6 min on 4 vCPUs (Intel Xeon).", "Together these used 81 vCPU-minutes."]}}